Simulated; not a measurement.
{"formula": "Ba4AlAs4", "space_group": "P4_2/nmc", "property": "relaxed structure and formation energy", "method": {"name": "r²SCAN+rVV10", "program": "dft"}, "notes": ["A learned potential took the relaxation's first steps, and DFT finished it. No distortion of lower symmetry was looked for, except any that an order of spins or orbitals brings, so the crystal may be unstable against one.", "The hull is built from a list of measured and predicted phases of these elements, in the same method. Most of those were relaxed by a learned potential and then loosely by DFT, which in a few left the potential's cell as it was.", "The states at the Fermi level are averaged over about 0.1 eV.", "The formation energy is relative to bcc Ba, fcc Al and grey As.", "Our list of phases has no other structure of this formula, so none was compared."], "structure": {"origin_choice": 2, "cell": {"a": 9.389, "c": 6.835}, "sites": [["Ba", "8g", 0.25, 0.0188, 0.5635], ["Al", "2a", 0.75, 0.25, 0.75], ["As", "8g", 0.25, 0.5255, 0.0525]], "relaxed_in": "r²SCAN+rVV10", "before_relaxation": {"source": "a calculated one from the Alexandria database", "space_group": "P4_2/nmc", "origin_choice": 2, "cell": {"a": 9.504, "c": 6.897}, "sites": [["Ba", "8g", 0.25, 0.0181, 0.5613], ["Al", "2a", 0.75, 0.25, 0.75], ["As", "8g", 0.25, 0.5255, 0.0517]]}}, "values": {"formation_energy_eV_per_atom": -1.22, "energy_above_hull_meV_per_atom": 72, "cohesive_energy_eV_per_atom": 3.99, "band_gap_eV": 0.0, "states_at_fermi_level_per_eV_per_atom": 0.9, "unenhanced_sommerfeld_coefficient_mJ_per_K2_per_mol_of_atoms": 2.12, "density_g_per_cm3": 4.83, "volume_Å3_per_atom": 33.48, "magnetic_order": "none", "dimensions_of_bonding": 3, "is_polar": false, "nearest_neighbours_Å": {"Al–As": 2.5, "Ba–Al": 3.31}, "neighbours": {"Ba": "1 Al at 3.31 Å and 6 As (1 at 3.37, 4 at 3.38 and 1 at 3.52 Å) [BaAs₆ octahedron, angles 71 to 100°]", "Al": "4 As at 2.50 Å and 4 Ba at 3.31 Å [AlAs₄ tetrahedron, angles 107 to 115°]", "As": "1 Al at 2.50 Å and 6 Ba (1 at 3.37, 4 at 3.38 and 1 at 3.52 Å)"}, "lowest_mixture_of_other_formulas": [{"formula": "Ba3AlAs3", "space_group": "Cmce", "share_of_atoms": 0.778, "formation_energy_eV_per_atom": -1.289, "structure_is_from": "the Materials Project"}, {"formula": "Ba5As4", "space_group": "Cmce", "share_of_atoms": 0.125, "formation_energy_eV_per_atom": -1.375, "structure_is_by_analogy": true}, {"formula": "Ba3As4", "space_group": "Fdd2", "share_of_atoms": 0.097, "formation_energy_eV_per_atom": -1.213, "structure_is_by_analogy": true}], "energy_above_that_mixture_meV_per_atom": 72}, "notes_on_the_results": {"notes": ["Through its 6 As, Ba shares a face with 1 Al, edges with 12 Ba, and corners with 6 Ba (Ba–As–Ba 164 to 166°) and 3 Al. Through its 4 As, Al shares faces with 4 Ba, and corners with 12 Ba.", "No lower state came from starting with parallel or opposed spins."], "on_the_method": {"known_error": "On compounds with a large volume per atom in our tests, it missed measured formation enthalpies by 0.06 eV per atom and volumes by 1.7% on average. Its competing phases and elements may have used any of our builds. Put on one zero, their energies agreed within 0.13 meV per atom in nine of ten, but about one magnetic run in fifty ended in another state."}}, "run_times": {"relaxation_and_ground_state": ["The learned potential PET-MAD, first guess at the structure, which DFT may not use (18 atoms): 12 s on 4 vCPUs (AMD EPYC).", "r²SCAN+rVV10 single point, 2 runs (18 atoms): 16 s (54 k-points, light settings) and 22 s (16 k-points, spin-polarised) on 4 vCPUs.", "r²SCAN+rVV10 single point, 8 runs (18 atoms): from 8 s to 15 s (both of those: 54 k-points, spin-polarised, light settings) on 16 vCPUs (AMD EPYC), summing to 96 s.", "r²SCAN+rVV10 relaxation (18 atoms, 72 k-points, 4 steps): 14 s on 16 vCPUs (AMD EPYC).", "r²SCAN+rVV10 single point with band energies (18 atoms, 72 k-points, bands at 66 k-points): 24 s on 16 vCPUs (AMD EPYC).", "Together these used 39 vCPU-minutes."]}}